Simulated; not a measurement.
{"material": "Hg₀.₄₃₇₅Mg₀.₅₆₂₅S/Al₀.₁₈₇₅Ga₀.₈₁₂₅P₀.₅₆₂₅Sb₀.₄₃₇₅ on Hg₀.₄₃₇₅Mg₀.₅₆₂₅S(110)", "family": "junctions between semiconductors of different families", "design": {"substrate": "Hg0.4375Mg0.5625S", "face": "110", "first": "Hg0.4375Mg0.5625S", "second": "Al0.1875Ga0.8125P0.5625Sb0.4375"}, "junction": "Hg₀.₄₃₇₅Mg₀.₅₆₂₅S/Al₀.₁₈₇₅Ga₀.₈₁₂₅P₀.₅₆₂₅Sb₀.₄₃₇₅ on Hg₀.₄₃₇₅Mg₀.₅₆₂₅S(110)", "substrate": "Hg0.4375Mg0.5625S", "face": "110", "method": "VASP 6.6.1, with our DFT code for an unfolding. Each layer is strained to the substrate's lattice and relaxed in r²SCAN+rVV10. Its band edges are HSE06's, plus the shift that spin–orbit coupling gives the valence edge in r²SCAN. A superlattice of the two, relaxed in r²SCAN, lines them up. An alloy's conduction edge is the centre of its lowest unfolded valley. In the second layer, high levels have a lower weight in that centre, which falls to nothing between 1.2 and 1.6 eV above the mean energy of the lower half of the valley's weight. In both layers, the small cell gives only each valley's mean over its equivalent points, which is split as the same strain splits it in the parent crystals, by their HSE06 runs. A parent with no gap, or with no run under this sign of strain, takes a similar crystal's splitting. An alloy's valence edge comes from the centre of its cell's three top levels, split again by the standard three-band formula, with its parents' calculated splitting under this strain and the cell's own strength of spin–orbit coupling. In the first layer, our DFT code unfolded the small cell's top levels in HSE06, to see which belong to Γ. In the first layer, the highest three do.", "check_against_measurements": {"summary": "Against 14 measured junctions between families, the barrier for holes missed by 0.38 eV on average and by up to 0.75. Ten have germanium or its tin alloy as one side, six of them from one laboratory, and all ten steps came out too large in size. Only two join a III–V to a II–VI, and both came out about 0.2 eV too small. The other two, with silicon and copper chloride, came out 0.6 eV too small, and silicon-rich layers were left out of these rules after that was seen. Ten were measured on (001), where the offset depends on the interface's make-up, and all were calculated on (110). Barriers for electrons missed by 0.34 on average, their changes were no better than predicting none, and the gaps weren't scored.", "properties": {"barrier for holes": {"bar": "missed, with values 0.38 eV off on average against a bar of 0.34, though its error in a change is 0.17 where predicting no change has 0.49", "least_change_taken_as_resolved": "0.65 eV"}}, "failed": {"barrier for electrons": "an error in a change of 0.34 eV, against a bar of 0.17 and 0.33 for predicting no change"}}, "limits": "The atoms are at rest and the interfaces abrupt. Each layer is taken as coherent and uniform, whether or not it could be grown so. This method's gaps are mostly too small, by up to about 0.3 eV in cubic III–V compounds, 0.5 in cubic II–VI ones and 0.9 in ZnO, so it can close a narrow gap that is really open. Real interfaces between families mix and dope each other, which is left out. Against the centre of the top levels in cells of 256 atoms, in r²SCAN without spin–orbit coupling, an alloy's valence edge was mostly within 0.04 eV, but up to 0.12 too low in alloys of very unlike anions, whose highest, partly localised level lay up to 0.18 above it. The small cell also mixes the valleys, so the conduction edge can lie 0.3 eV or more above the cell's lowest level, and is then uncertain by about 0.1. The check against measurements was made without the lower weight of high levels or the parents' splitting of the valleys, so it doesn't test those steps.", "definition": "A barrier is the step in energy that a carrier meets in passing from the first layer into the second, as the mean of the superlattice's two interfaces. For electrons it is the second layer's conduction edge less the first's, and for holes the first layer's valence edge less the second's.", "barriers_eV": {"HSE06": {"electrons": 0.885, "holes": -1.556}, "HSE06 with spin–orbit coupling": {"electrons": 0.885, "holes": -1.642}}, "alignment_as_calculated": "of type II, with electrons in the first layer and holes in the second, whose edges lie 0.59 eV apart (within the method's error of touching)", "first_layer": {"material": "Hg0.4375Mg0.5625S", "cell": "one special quasirandom structure of 32 atoms", "unstrained_a_by_Vegards_law_A": 5.762, "mean_strain_in_plane_percent": 0.0, "strain_along_growth_axis_percent": -0.24, "mean_tensile_stress_in_plane_GPa": 0.0, "mean_bond_lengths_A": {"Hg–S": 2.559, "Mg–S": 2.445}, "band_gap_eV": {"HSE06": 2.263, "HSE06 with spin–orbit coupling": 2.231}, "HSE06_valleys_above_conduction_edge_eV": {"Γ": [0.0], "L": [1.49, 1.49, 1.49, 1.49], "X": [2.09, 2.09, 2.09], "Δ": [2.17, 2.17, 2.17]}, "splitting_of_top_two_valence_bands_from_its_parents_under_this_strain_eV": 0.0, "small_cells_own_highest_level_above_the_valence_edge_eV": 0.091, "structure_before_relaxing": {"cell_A": [[8.149, 0.0, 0.0], [0.0, 11.524, 0.0], [0.0, 0.0, 8.149]], "symbols": ["Hg", "S", "Hg", "S", "Mg", "S", "Mg", "S", "Hg", "S", "Hg", "S", "Mg", "S", "Hg", "S", "Hg", "S", "Mg", "S", "Mg", "S", "Mg", "S", "Mg", "S", "Hg", "S", "Mg", "S", "Mg", "S"], "positions_A": [[0.0, 0.0, 1.019], [0.0, 1.44, 3.056], [2.037, 2.881, 3.056], [2.037, 4.322, 1.019], [0.0, 0.0, 5.093], [0.0, 1.44, 7.13], [2.037, 2.881, 7.13], [2.037, 4.322, 5.093], [0.0, 5.762, 1.019], [0.0, 7.202, 3.056], [2.037, 8.643, 3.056], [2.037, 10.084, 1.019], [0.0, 5.762, 5.093], [0.0, 7.202, 7.13], [2.037, 8.643, 7.13], [2.037, 10.084, 5.093], [4.074, 0.0, 1.019], [4.074, 1.44, 3.056], [6.112, 2.881, 3.056], [6.112, 4.322, 1.019], [4.074, 0.0, 5.093], [4.074, 1.44, 7.13], [6.112, 2.881, 7.13], [6.112, 4.322, 5.093], [4.074, 5.762, 1.019], [4.074, 7.202, 3.056], [6.112, 8.643, 3.056], [6.112, 10.084, 1.019], [4.074, 5.762, 5.093], [4.074, 7.202, 7.13], [6.112, 8.643, 7.13], [6.112, 10.084, 5.093]]}, "structure_after_relaxing": {"cell_A": [[8.149, 0.0, 0.0], [0.0, 11.524, 0.0], [0.0, 0.0, 8.129]], "symbols": ["Hg", "S", "Hg", "S", "Mg", "S", "Mg", "S", "Hg", "S", "Hg", "S", "Mg", "S", "Hg", "S", "Hg", "S", "Mg", "S", "Mg", "S", "Mg", "S", "Mg", "S", "Hg", "S", "Mg", "S", "Mg", "S"], "positions_A": [[-0.026, 0.076, 0.987], [-0.069, 1.472, 3.124], [2.054, 2.917, 3.111], [2.113, 4.307, 0.956], [-0.007, 0.01, 5.091], [-0.002, 1.536, 7.015], [2.039, 2.88, 7.108], [2.038, 4.407, 5.2], [-0.038, 5.7, 0.975], [-0.006, 7.105, 3.112], [2.05, 8.611, 3.076], [2.037, 10.092, 1.007], [-0.024, 5.706, 5.106], [-0.087, 7.201, 7.03], [2.056, 8.585, 7.071], [2.045, 10.21, 5.077], [4.093, 0.085, 0.986], [4.159, 1.452, 3.135], [6.111, 2.916, 3.053], [6.013, 4.222, 0.991], [4.095, 0.003, 5.101], [4.074, 1.528, 7.01], [6.109, 2.89, 7.068], [6.112, 4.314, 5.071], [4.096, 5.754, 0.991], [4.077, 7.053, 3.061], [6.094, 8.639, 3.111], [6.106, 10.021, 0.969], [4.101, 5.714, 5.105], [4.166, 7.136, 7.101], [6.092, 8.64, 7.094], [6.115, 10.154, 5.177]]}}, "second_layer": {"material": "Al0.1875Ga0.8125P0.5625Sb0.4375", "cell": "one special quasirandom structure of 32 atoms", "unstrained_a_by_Vegards_law_A": 5.738, "mean_strain_in_plane_percent": 0.42, "strain_along_growth_axis_percent": -0.35, "mean_tensile_stress_in_plane_GPa": 0.8, "mean_bond_lengths_A": {"Al–P": 2.409, "Al–Sb": 2.624, "Ga–P": 2.399, "Ga–Sb": 2.612}, "band_gap_eV": {"HSE06": 1.593, "HSE06 with spin–orbit coupling": 1.474}, "HSE06_valleys_above_conduction_edge_eV": {"L": [0.0, 0.0, 0.06, 0.06], "Δ": [0.02, 0.02, 0.04], "Γ": [0.03], "X": [0.06, 0.06, 0.07]}, "splitting_of_top_two_valence_bands_from_its_parents_under_this_strain_eV": 0.032, "small_cells_own_highest_level_above_the_valence_edge_eV": 0.152, "structure_before_relaxing": {"cell_A": [[8.149, 0.0, 0.0], [0.0, 11.524, 0.0], [0.0, 0.0, 8.094]], "symbols": ["Al", "Sb", "Ga", "P", "Ga", "P", "Ga", "Sb", "Al", "Sb", "Al", "P", "Ga", "Sb", "Ga", "P", "Ga", "P", "Ga", "Sb", "Ga", "P", "Ga", "Sb", "Ga", "P", "Ga", "P", "Ga", "P", "Ga", "Sb"], "positions_A": [[0.0, 0.0, 1.012], [0.0, 1.44, 3.035], [2.037, 2.881, 3.035], [2.037, 4.322, 1.012], [0.0, 0.0, 5.059], [0.0, 1.44, 7.083], [2.037, 2.881, 7.083], [2.037, 4.322, 5.059], [0.0, 5.762, 1.012], [0.0, 7.202, 3.035], [2.037, 8.643, 3.035], [2.037, 10.084, 1.012], [0.0, 5.762, 5.059], [0.0, 7.202, 7.083], [2.037, 8.643, 7.083], [2.037, 10.084, 5.059], [4.074, 0.0, 1.012], [4.074, 1.44, 3.035], [6.112, 2.881, 3.035], [6.112, 4.322, 1.012], [4.074, 0.0, 5.059], [4.074, 1.44, 7.083], [6.112, 2.881, 7.083], [6.112, 4.322, 5.059], [4.074, 5.762, 1.012], [4.074, 7.202, 3.035], [6.112, 8.643, 3.035], [6.112, 10.084, 1.012], [4.074, 5.762, 5.059], [4.074, 7.202, 7.083], [6.112, 8.643, 7.083], [6.112, 10.084, 5.059]]}, "structure_after_relaxing": {"cell_A": [[8.149, 0.0, 0.0], [0.0, 11.524, 0.0], [0.0, 0.0, 8.087]], "symbols": ["Al", "Sb", "Ga", "P", "Ga", "P", "Ga", "Sb", "Al", "Sb", "Al", "P", "Ga", "Sb", "Ga", "P", "Ga", "P", "Ga", "Sb", "Ga", "P", "Ga", "Sb", "Ga", "P", "Ga", "P", "Ga", "P", "Ga", "Sb"], "positions_A": [[0.001, -0.173, 0.887], [0.033, 1.386, 3.007], [2.197, 2.875, 2.887], [2.151, 4.266, 0.981], [0.173, -0.031, 5.196], [0.055, 1.356, 7.134], [2.083, 2.761, 7.208], [2.1, 4.308, 5.07], [0.197, 5.57, 1.013], [0.039, 7.287, 2.968], [2.178, 8.834, 3.026], [2.095, 10.13, 0.987], [-0.027, 5.76, 5.041], [0.031, 7.273, 7.128], [2.18, 8.795, 7.081], [2.122, 10.131, 5.082], [4.057, -0.008, 0.994], [4.008, 1.354, 2.991], [5.922, 2.716, 3.044], [6.056, 4.28, 0.996], [3.942, 0.12, 5.063], [4.038, 1.363, 7.112], [6.092, 2.609, 7.091], [6.009, 4.289, 5.09], [3.945, 5.875, 0.984], [4.02, 7.299, 2.983], [5.968, 8.679, 2.865], [6.037, 10.128, 0.98], [4.053, 6.042, 5.077], [4.013, 7.296, 7.124], [5.942, 8.649, 7.226], [6.07, 10.119, 5.067]]}}, "superlattice_before_relaxing": {"cell_A": [[8.149, 0.0, 0.0], [0.0, 11.524, 0.0], [0.0, 0.0, 32.432]], "symbols": ["Hg", "S", "Hg", "S", "Mg", "S", "Mg", "S", "Hg", "S", "Hg", "S", "Mg", "S", "Hg", "S", "Hg", "S", "Mg", "S", "Mg", "S", "Mg", "S", "Mg", "S", "Hg", "S", "Mg", "S", "Mg", "S", "Hg", "S", "Hg", "S", "Mg", "S", "Mg", "S", "Hg", "S", "Hg", "S", "Mg", "S", "Hg", "S", "Hg", "S", "Mg", "S", "Mg", "S", "Mg", "S", "Mg", "S", "Hg", "S", "Mg", "S", "Mg", "S", "Al", "Sb", "Ga", "P", "Ga", "P", "Ga", "Sb", "Al", "Sb", "Al", "P", "Ga", "Sb", "Ga", "P", "Ga", "P", "Ga", "Sb", "Ga", "P", "Ga", "Sb", "Ga", "P", "Ga", "P", "Ga", "P", "Ga", "Sb", "Al", "Sb", "Ga", "P", "Ga", "P", "Ga", "Sb", "Al", "Sb", "Al", "P", "Ga", "Sb", "Ga", "P", "Ga", "P", "Ga", "Sb", "Ga", "P", "Ga", "Sb", "Ga", "P", "Ga", "P", "Ga", "P", "Ga", "Sb"], "positions_A": [[8.123, 0.076, 0.987], [8.08, 1.472, 3.124], [2.054, 2.917, 3.111], [2.113, 4.307, 0.956], [8.142, 0.01, 5.091], [8.146, 1.536, 7.015], [2.039, 2.88, 7.108], [2.038, 4.407, 5.2], [8.111, 5.7, 0.975], [8.142, 7.105, 3.112], [2.05, 8.611, 3.076], [2.037, 10.092, 1.007], [8.124, 5.706, 5.106], [8.061, 7.201, 7.03], [2.056, 8.585, 7.071], [2.045, 10.21, 5.077], [4.093, 0.085, 0.986], [4.159, 1.452, 3.135], [6.111, 2.916, 3.053], [6.013, 4.222, 0.991], [4.095, 0.003, 5.101], [4.074, 1.528, 7.01], [6.109, 2.89, 7.068], [6.112, 4.314, 5.071], [4.096, 5.754, 0.991], [4.077, 7.053, 3.061], [6.094, 8.639, 3.111], [6.106, 10.021, 0.969], [4.101, 5.714, 5.105], [4.166, 7.136, 7.101], [6.092, 8.64, 7.094], [6.115, 10.154, 5.177], [8.123, 0.076, 9.117], [8.08, 1.472, 11.254], [2.054, 2.917, 11.24], [2.113, 4.307, 9.086], [8.142, 0.01, 13.221], [8.146, 1.536, 15.145], [2.039, 2.88, 15.237], [2.038, 4.407, 13.329], [8.111, 5.7, 9.105], [8.142, 7.105, 11.241], [2.05, 8.611, 11.206], [2.037, 10.092, 9.136], [8.124, 5.706, 13.236], [8.061, 7.201, 15.159], [2.056, 8.585, 15.2], [2.045, 10.21, 13.206], [4.093, 0.085, 9.116], [4.159, 1.452, 11.265], [6.111, 2.916, 11.183], [6.013, 4.222, 9.121], [4.095, 0.003, 13.23], [4.074, 1.528, 15.139], [6.109, 2.89, 15.198], [6.112, 4.314, 13.2], [4.096, 5.754, 9.121], [4.077, 7.053, 11.191], [6.094, 8.639, 11.24], [6.106, 10.021, 9.098], [4.101, 5.714, 13.235], [4.166, 7.136, 15.23], [6.092, 8.64, 15.224], [6.115, 10.154, 13.307], [0.001, 11.351, 17.146], [0.033, 1.386, 19.266], [2.197, 2.875, 19.146], [2.151, 4.266, 17.24], [0.173, 11.493, 21.455], [0.055, 1.356, 23.393], [2.083, 2.761, 23.467], [2.1, 4.308, 21.329], [0.197, 5.57, 17.272], [0.039, 7.287, 19.227], [2.178, 8.834, 19.285], [2.095, 10.13, 17.246], [8.122, 5.76, 21.3], [0.031, 7.273, 23.387], [2.18, 8.795, 23.34], [2.122, 10.131, 21.341], [4.057, 11.516, 17.253], [4.008, 1.354, 19.25], [5.922, 2.716, 19.303], [6.056, 4.28, 17.255], [3.942, 0.12, 21.321], [4.038, 1.363, 23.371], [6.092, 2.609, 23.35], [6.009, 4.289, 21.349], [3.945, 5.875, 17.243], [4.02, 7.299, 19.242], [5.968, 8.679, 19.123], [6.037, 10.128, 17.239], [4.053, 6.042, 21.336], [4.013, 7.296, 23.383], [5.942, 8.649, 23.485], [6.07, 10.119, 21.326], [0.001, 11.351, 25.232], [0.033, 1.386, 27.353], [2.197, 2.875, 27.232], [2.151, 4.266, 25.326], [0.173, 11.493, 29.542], [0.055, 1.356, 31.479], [2.083, 2.761, 31.553], [2.1, 4.308, 29.415], [0.197, 5.57, 25.359], [0.039, 7.287, 27.314], [2.178, 8.834, 27.372], [2.095, 10.13, 25.332], [8.122, 5.76, 29.387], [0.031, 7.273, 31.473], [2.18, 8.795, 31.427], [2.122, 10.131, 29.428], [4.057, 11.516, 25.339], [4.008, 1.354, 27.337], [5.922, 2.716, 27.389], [6.056, 4.28, 25.342], [3.942, 0.12, 29.408], [4.038, 1.363, 31.458], [6.092, 2.609, 31.437], [6.009, 4.289, 29.436], [3.945, 5.875, 25.33], [4.02, 7.299, 27.329], [5.968, 8.679, 27.21], [6.037, 10.128, 25.325], [4.053, 6.042, 29.422], [4.013, 7.296, 31.47], [5.942, 8.649, 31.572], [6.07, 10.119, 29.413]]}, "superlattice_after_relaxing": {"cell_A": [[8.149, 0.0, 0.0], [0.0, 11.524, 0.0], [0.0, 0.0, 32.432]], "symbols": ["Hg", "S", "Hg", "S", "Mg", "S", "Mg", "S", "Hg", "S", "Hg", "S", "Mg", "S", "Hg", "S", "Hg", "S", "Mg", "S", "Mg", "S", "Mg", "S", "Mg", "S", "Hg", "S", "Mg", "S", "Mg", "S", "Hg", "S", "Hg", "S", "Mg", "S", "Mg", "S", "Hg", "S", "Hg", "S", "Mg", "S", "Hg", "S", "Hg", "S", "Mg", "S", "Mg", "S", "Mg", "S", "Mg", "S", "Hg", "S", "Mg", "S", "Mg", "S", "Al", "Sb", "Ga", "P", "Ga", "P", "Ga", "Sb", "Al", "Sb", "Al", "P", "Ga", "Sb", "Ga", "P", "Ga", "P", "Ga", "Sb", "Ga", "P", "Ga", "Sb", "Ga", "P", "Ga", "P", "Ga", "P", "Ga", "Sb", "Al", "Sb", "Ga", "P", "Ga", "P", "Ga", "Sb", "Al", "Sb", "Al", "P", "Ga", "Sb", "Ga", "P", "Ga", "P", "Ga", "Sb", "Ga", "P", "Ga", "Sb", "Ga", "P", "Ga", "P", "Ga", "P", "Ga", "Sb"], "positions_A": [[8.121, 0.086, 0.816], [8.058, 1.233, 3.167], [2.05, 2.603, 3.207], [2.122, 4.092, 1.034], [8.127, -0.213, 5.128], [8.139, 1.33, 7.044], [2.037, 2.667, 7.123], [2.047, 4.204, 5.226], [8.153, 5.662, 0.947], [8.158, 6.919, 3.231], [2.046, 8.425, 2.966], [2.067, 10.006, 0.946], [8.133, 5.499, 5.184], [8.067, 7.0, 7.095], [2.06, 8.404, 7.039], [2.039, 9.998, 5.037], [4.091, 0.141, 0.8], [4.181, 1.221, 3.166], [6.111, 2.697, 3.117], [6.028, 4.054, 1.051], [4.091, -0.22, 5.119], [4.065, 1.307, 7.036], [6.092, 2.678, 7.074], [6.105, 4.131, 5.099], [4.073, 5.616, 0.942], [4.078, 6.853, 3.052], [6.114, 8.43, 3.122], [6.069, 9.961, 1.059], [4.093, 5.537, 5.118], [4.159, 6.928, 7.137], [6.092, 8.423, 7.133], [6.105, 9.934, 5.221], [8.133, -0.134, 9.149], [8.069, 1.284, 11.295], [2.063, 2.71, 11.249], [2.104, 4.093, 9.104], [8.148, -0.218, 13.213], [8.174, 1.233, 15.265], [2.058, 2.752, 15.322], [2.033, 4.185, 13.361], [8.098, 5.489, 9.156], [8.136, 6.894, 11.291], [2.06, 8.383, 11.23], [2.038, 9.874, 9.158], [8.133, 5.516, 13.285], [8.159, 7.083, 15.2], [2.098, 8.777, 15.532], [2.032, 9.993, 13.218], [4.081, -0.115, 9.16], [4.168, 1.246, 11.333], [6.101, 2.723, 11.163], [5.993, 4.017, 9.116], [4.069, -0.231, 13.271], [4.031, 1.253, 15.28], [6.083, 2.605, 15.063], [6.103, 4.129, 13.159], [4.074, 5.542, 9.159], [4.076, 6.816, 11.254], [6.08, 8.424, 11.247], [6.101, 9.822, 9.126], [4.077, 5.538, 13.343], [4.094, 7.099, 15.29], [6.111, 8.516, 15.298], [6.113, 9.952, 13.318], [-0.059, 11.473, 17.201], [0.033, 1.587, 19.247], [2.176, 3.099, 19.082], [2.119, 4.488, 17.183], [0.176, 11.686, 21.432], [0.056, 1.552, 23.366], [2.085, 2.949, 23.446], [2.111, 4.48, 21.302], [0.164, 5.804, 17.104], [0.04, 7.468, 19.12], [2.172, 8.991, 19.378], [2.06, 10.339, 17.424], [8.135, 5.93, 21.196], [0.035, 7.447, 23.302], [2.181, 8.977, 23.352], [2.13, 10.33, 21.379], [4.104, 11.593, 17.345], [4.012, 1.574, 19.219], [5.941, 2.933, 19.238], [6.084, 4.41, 17.131], [3.952, 0.326, 21.292], [4.047, 1.565, 23.342], [6.102, 2.815, 23.338], [6.017, 4.472, 21.317], [3.983, 5.934, 17.359], [4.031, 7.484, 19.257], [5.978, 8.863, 19.129], [6.047, 10.216, 17.198], [4.061, 6.217, 21.328], [4.019, 7.481, 23.368], [5.95, 8.832, 23.467], [6.072, 10.314, 21.318], [0.002, 11.543, 25.195], [0.035, 1.571, 27.313], [2.197, 3.06, 27.211], [2.15, 4.459, 25.307], [0.162, 11.679, 29.495], [0.028, 1.638, 31.351], [2.058, 2.92, 31.476], [2.122, 4.522, 29.381], [0.201, 5.771, 25.301], [0.047, 7.492, 27.261], [2.179, 9.042, 27.36], [2.096, 10.327, 25.325], [8.134, 5.937, 29.313], [0.0, 7.44, 31.397], [2.203, 8.858, 31.356], [2.124, 10.323, 29.432], [4.067, 11.701, 25.29], [4.012, 1.545, 27.274], [5.928, 2.899, 27.411], [6.065, 4.47, 25.355], [3.952, 0.316, 29.323], [4.05, 1.63, 31.297], [6.091, 2.879, 31.468], [6.001, 4.523, 29.444], [3.95, 6.06, 25.304], [4.019, 7.51, 27.28], [5.972, 8.877, 27.203], [6.046, 10.314, 25.308], [4.057, 6.279, 29.356], [4.021, 7.369, 31.448], [5.906, 8.745, 31.525], [6.065, 10.309, 29.426]]}, "run_times": ["HSE06 levels of the 32-atom cell in our DFT code (32 atoms): 34 s on 16 vCPUs (Intel Xeon)."]}